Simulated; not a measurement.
{"formula": "CaNiPd3O8", "space_group": "R-3m", "property": "refractive index and optical absorption", "method": {"name": "r²SCAN+U by independent particles, moved to HSE06's gap, without excitons, local fields, phonons or spin–orbit coupling", "program": "dft", "known_error": "We have no test on magnets, and in our tests on 54 other crystals with direct gaps over 1.2 eV, it missed the refractive index measured below the gap by 3% on average."}, "notes": ["In a magnet one shift for all transitions is crude, and those within an ion's own shell, which colour many such crystals, are missing.", "The onsets share the error of HSE06's gap. In our tests on 44 magnetic insulators of 3d metals, HSE06 missed the measured gap, mostly an edge of absorption, by 0.7 eV on average, and was usually too wide.", "The remaining notes are on the crystal's structure and ground state.", "In our tests on oxides of divalent Mn or Ni, the gap in r²SCAN with a U was mostly too narrow, by up to 1.8 eV.", "r²SCAN+U can choose the wrong magnetic order, or give one to a crystal that really has none."], "values": {"refractive_index_at_long_wavelengths": 2.38, "electronic_permittivity": 5.67, "refractive_index_at_589_nm": 2.54, "refractive_index_at_589_nm_by_polarisation": {"across c": 2.68, "along c": 2.23}, "birefringence_at_long_wavelengths": 0.375, "birefringence_at_589_nm": 0.447, "abbe_number": 11, "onset_of_direct_absorption_at_1_per_μm_eV": 3.22, "onset_above_band_gap_eV": 0.3, "onset_of_direct_absorption_at_10_per_μm_eV": 3.55, "direct_absorption_at_589_nm_per_μm": 0, "efficiency_of_an_ideal_solar_cell_0.5_μm_thick_by_direct_absorption_percent": 2.5}, "structure": {"cell": {"a": 6.049, "c": 16.507}, "sites": [["Ca", "3a", 0, 0, 0], ["Ni", "3b", 0, 0, 0.5], ["Pd", "9d", 0.5, 0, 0.5], ["O", "6c", 0, 0, 0.227], ["O", "18h", 0.1605, 0.8395, 0.1032]], "relaxed_in": "r²SCAN+U (U = 2.4 eV on Ni)", "starting_structure": "a calculated one, made by putting other elements into a structure from the Materials Project or the Crystallography Open Database and relaxing it with the learned potential PET-OMat"}, "ground_state": {"method": "r²SCAN+U", "program": "dft", "energy_above_hull_meV_per_atom": 1, "magnetic_order": "antiferromagnetic"}, "notes_on_the_results": {"notes": ["Every transition is moved up by 1.23 eV, which makes the least direct gap 2.92 eV, as in HSE06. That is also its band gap.", "The transition across r²SCAN+U's least direct gap is forbidden or nearly so: its Kane energy 2|p|²/m is under 0.01 eV. The first transition at that point whose mean Kane energy is 1 eV or more lies 1.81 eV higher.", "Direct absorption that is under 1 per μm, but can still matter in a thick piece, begins at the least direct gap of 2.92 eV.", "Some polarisation reaches 1 per μm at 3.19 eV, and at 3.29 eV all of them do, a spread of 0.10 eV. By axis, it is first reached at 3.21 eV across c and 3.25 eV along c.", "Up to 10 eV, the mean ε₂, smoothed, has peaks of 12 at 4.8 eV, 5.0 at 7.3 eV and 2.3 at 9.0 eV.", "Sunlight (AM1.5G) offers 2.3 mA/cm² above the band gap of 2.92 eV, of which a film 500 nm thick on a mirror, with no reflection at its front, absorbs 1.1. With only the radiative loss of a perfect absorber with that gap, a film's efficiency would be 2.5%."]}, "run_times": {"this_property": ["HSE06 single point with band energies (26 atoms, 24 k-points, bands at 7 k-points, spin-polarised): 99 s on 16 vCPUs (AMD EPYC).", "r²SCAN+U single point with independent-particle optics, 2 runs (26 atoms, 108 k-points, spin-polarised): 70 s (1 k-point for the optics, 87 empty bands) and 51 min (126 empty bands) on 16 vCPUs (AMD EPYC).", "Together these used 14 vCPU-hours."]}}